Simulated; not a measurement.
{"step": "CH3CHCH* → CH3CCH* + H*", "face": "NiSi(111)", "about": "Part of a network of reactions for the thermal atomic layer deposition of NiSi on itself. The slab was cut from the crystal at rev-vdW-DF2's lattice (a = 5.156, b = 3.364, c = 5.600 Å), and is 8.2 Å thick, with its lowest 57% of atoms held and Ni and Si outermost. In rev-vdW-DF2 it had the lowest surface energy, by only 1 to 3%, of 39 endings of 9 low-index faces that aren't polar, each in its smallest cell, at chemical potentials midway between those of the film's equilibria with its two neighbouring solids. In rev-vdW-DF2's tests of this slab with Cl, CO and an adatom, a finer k-mesh than the energies' moved an energy of adsorption by up to 0.01 eV (0.8%), a wider cell (where the site was the same) by 0.009 eV (0.7%), and more held layers by 0.03 eV (2.3%), where the percentages are of those energies' mean size.", "method": "Plane-wave PAW DFT in our DFT code. rev-vdW-DF2 made the structures and vibrations, from starts that learned potentials proposed, and r²SCAN+rVV10, optB88-vdW and RPBE are single points on those structures. optB88-vdW is close kin to rev-vdW-DF2, so their agreement shows little, and RPBE has no dispersion, so it binds large fragments too weakly. A star marks what is adsorbed. Each fragment is alone in its cell on a clean face, where a film that grows is crowded and rough. Energies are electronic, with no zero-point energy unless they say so. The slab is Ni42Si48, with its lowest 51 atoms held, in a cell of 1.16 nm² by 25 Å, with a dipole correction. Its k-mesh is 2×2 shifted for structures and 3×3 shifted for energies, which are extrapolated from a Gaussian smearing of 0.2 eV. Each energy had a search for lower electronic states. rev-vdW-DF2's also tested for a magnet, and the other methods have spin only where it found one. Wavenumbers are with the slab held still, so by the reduced mass the stretch of a bond to one of its atoms is too low, by up to about half where that atom is much the lighter. Reactants and products are each at their lowest found, and apart, from runs that aren't among those timed here. Atoms count as bonded within 1.22 times the sum of their covalent radii plus 0.1 Å, and hollows of different stacking aren't told apart.", "search": "The learned potential PET-MAD began 18 scans and 40 guesses with the bonds half made, and refined the lowest, which it also tried at 24 other places. Another learned potential climbed from 32 copies of the lowest tops. DFT tried 4 of the lowest paths, and a lower one may exist. Moves between sites and conformers are taken to be faster than the step. One calculator jumped between all these structures, which is the likely cause of any warning on its trajectory's energy.", "known_errors": ["Against 15 barriers of small molecules on Ru, Rh, Ir and NiAl, derived from measurements (three are those of functionals that match molecular beams, one of them RPBE), the mean absolute error was 0.41 eV (46% of the mean size) in rev-vdW-DF2, 0.50 (55%) in r²SCAN+rVV10, 0.35 (39%) in optB88-vdW and 0.16 (18%) in RPBE. On average rev-vdW-DF2 put the 7 from the gas 0.56 eV (77%) too low, the 5 splittings on the surface 0.29 eV (31%) too low and the 3 recombinations 0.28 eV (22%) too high. In rev-vdW-DF2, 29 differences between them of over 0.2 eV (0.87 on average) were 58% off, and 86% had the right sign. So rev-vdW-DF2 missed our pass mark (0.2 eV and 25%, with differences under 50% off and 85% right in sign). RPBE met it. Trends between faces are barely tested. No measured case had a halogen, a precursor or a large ligand, or was on Mo or a silicide.", "A random 162 steps were searched again on PET-MAD alone, about three times as hard and from another seed. In rev-vdW-DF2 its top was over 0.1 eV lower (about 14% of a typical barrier) in 24, and that much higher in 11. Only 10 of the lower ones were converged saddles that lead to the products, and those were at most 0.5 eV lower.", "As a test of the program alone, VASP made r²SCAN+rVV10 single points on the same structures for 1099 steps of smaller fragments without spin. Its barriers differed from our DFT code's by a mean 0.004 eV (0.6% of their mean size), and by at most 0.03."], "outcome": "The top is a saddle that was converged on DFT's forces, with a negative curvature along its mode. DFT relaxations from its two sides gave the structures before and after it. Those could stop at 0.05 eV/Å, so either may be a shelf and no true minimum.", "top_above_the_reactants_eV": {"rev-vdW-DF2": 1.28, "r²SCAN+rVV10": 1.37, "optB88-vdW": 1.38, "RPBE": 1.48, "range": "0.20 eV, 15% of their mean size (0.10 eV without RPBE)"}, "reaction_energy_eV": {"rev-vdW-DF2": 0.1, "r²SCAN+rVV10": 0.01, "optB88-vdW": 0.11, "RPBE": 0.06, "range": "0.10 eV, of values near zero (0.10 eV without RPBE)", "signs": "too near zero to tell"}, "rates": {"about": "By transition-state theory, at kT/h over the highest in free energy of the top and the two sides, with no tunnelling, diffusion or count of equivalent paths. Where two fragments meet, a constant is per site, and is to be multiplied by both coverages. The adsorbate's atoms vibrate harmonically on a rigid slab, with imaginary modes and those under 50 cm⁻¹ raised to that, which understates the entropy of what is loosely bound.", "°C": [200, 300, 400], "forward": {"rev-vdW-DF2_zero_point_change_to_the_top_eV": -0.16, "rev-vdW-DF2_prefactor_over_the_top_at_300_°C_per_s": "7.5e+12", "log10_rate_constant_per_s": {"rev-vdW-DF2": [0.8, 3.0, 4.5], "r²SCAN+rVV10": [-0.1, 2.2, 3.9], "optB88-vdW": [-0.2, 2.1, 3.8], "RPBE": [-1.3, 1.2, 3.0], "range": [2.1, 1.8, 1.5], "range_without_RPBE": [1.0, 0.9, 0.7]}}, "backward": {"rev-vdW-DF2_zero_point_change_to_the_top_eV": -0.05, "rev-vdW-DF2_prefactor_over_the_top_at_300_°C_per_s": "3.5e+12", "log10_rate_constant_per_s": {"rev-vdW-DF2": [0.4, 2.6, 4.1], "r²SCAN+rVV10": [-1.4, 1.1, 2.8], "optB88-vdW": [-0.4, 1.9, 3.5], "RPBE": [-2.1, 0.5, 2.3], "range": [2.5, 2.1, 1.8], "range_without_RPBE": [1.8, 1.5, 1.3]}}}, "in_rev-vdW-DF2": {"apart": {"CH3CHCH*": "C to 2 Si; C to 1 Si", "CH3CCH*": "C to 1 Ni and 1 Si (×2)", "H*": "H to 1 Si"}, "along_the_path": {"before": {"eV_against_the_top_on_the_structures_mesh": -0.78, "parting_C3–H4_Å": 1.11, "bonded": "C to 2 Si; C to 1 Si"}, "top": {"eV_against_the_top_on_the_structures_mesh": 0.0, "parting_C3–H4_Å": 1.82, "bonded": "C to 2 Si; C to 1 Ni and 1 Si; H to 1 Ni"}, "after": {"eV_against_the_top_on_the_structures_mesh": -0.41, "parting_C3–H4_Å": 2.82, "bonded": "C to 2 Si; C to 1 Ni and 1 Si; H to 2 Ni and 1 Si"}}, "at_the_top": {"bonds_to_the_slab_Å": {"C1–Si(s)": [1.92, 1.95], "C3–Si(s)": [1.92], "C3–Ni(s)": [2.13], "H4–Ni(s)": [1.49]}, "own_bonds_Å": {"C1–H2": 1.1, "C1–C3": 1.49, "C3–C5": 1.52, "C5–H6": 1.1, "C5–H7": 1.1, "C5–H8": 1.1}, "bader_charge_e": -1.89, "bader_charges_e": {"C1": -1.21, "H2": 0.04, "C3": -0.7, "H4": -0.07, "C5": 0.03, "H6": 0.01, "H7": 0.01, "H8": 0.01}, "work_function_eV": {"clean": 4.92, "with_it": 4.55}, "d_band_centre_of_the_bonded_atoms_when_clean_eV": -1.9, "largest_move_of_a_slab_atom_Å": 0.41, "wavenumbers_cm-1": "597i 167 209 259 311 375 425 450 571 644 825 897 991 1018 1118 1157 1352 1420 1429 1905 2908 2952 2966 2989", "structure_Å": "C1 0.00 0.00 0.86; H2 0.46 0.29 1.82; C3 -1.34 -0.65 0.96; H4 -2.41 0.82 1.02; C5 -1.79 -0.98 2.38; H6 -2.81 -1.39 2.41; H7 -1.75 -0.10 3.03; H8 -1.11 -1.75 2.80; Si(s) -0.28 1.50 -0.35; Si(s) 1.28 -0.87 -0.28; Si(s) -1.69 -1.98 -0.38; Ni(s) -2.55 0.44 -0.41"}}, "run_times": ["a search for a fragment's poses with the learned potential PET-MAD (98 atoms): 540 s on 16 vCPUs (AMD EPYC).", "a search for a step's saddles with the learned potential PET-MAD (98 atoms): 1,163 s on 16 vCPUs (AMD EPYC).", "rev-vdW-DF2 search for a saddle and its ends in our DFT code, with the learned potential PET-MAD choosing the steps, 2 runs (98 atoms): 726 to 1,106 s each on 16 vCPUs (AMD EPYC).", "rev-vdW-DF2 relaxation of a slab in our DFT code (90 atoms): 40 s on 16 vCPUs (AMD EPYC).", "rev-vdW-DF2 single point on a slab in our DFT code, with a search for lower electronic states, 3 runs (90 to 98 atoms): 27 to 417 s each on 16 vCPUs (AMD EPYC).", "r²SCAN+rVV10 single point on a slab in our DFT code, with a search for lower electronic states, 2 runs (90 to 98 atoms): 126 to 273 s each on 16 vCPUs (AMD EPYC).", "optB88-vdW single point on a slab in our DFT code, with a search for lower electronic states, 2 runs (90 to 98 atoms): 44 to 95 s each on 16 vCPUs (AMD EPYC).", "RPBE single point on a slab in our DFT code, with a search for lower electronic states, 2 runs (90 to 98 atoms): 29 to 71 s each on 16 vCPUs (AMD EPYC).", "searches for saddles and their ends with a learned potential, and not DFT (98 atoms): 21 s on one shared H100.", "rev-vdW-DF2 force constants of an adsorbate by finite differences in our DFT code, 2 runs (98 atoms): 560 to 621 s each on 16 vCPUs (AMD EPYC)."]}